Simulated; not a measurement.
{"formula": "HfP2S6", "space_group": "Fdd2", "property": "point defect", "of": {"defect": "N on S's site", "site": ["S", "16b", 0.012, 0.2726, 0.331]}, "method": {"name": "r²SCAN+rVV10 supercell at one k-point, searched from several starting structures in PBEsol, corrected for its size, and set against HSE06's band edges", "program": "VASP 6.6.1, with our DFT code for the band edges and the permittivity, and pydefect 0.10.1 for the correction", "known_error": "Twenty-four acceptors' levels were 0.26 eV from measured ones on average, and mostly too deep; formation energies were 0.5 eV off for Schottky and Frenkel pairs, nearly all in halides, and a like calculation of neutral oxygen vacancies was 0.8 eV off."}, "notes": ["Charges from +1 to −1 were calculated, in a supercell of 54 atoms whose images lie 11.4 Å apart. There, at one mean-value k-point, away from Γ, VASP relaxed nine defect structures with PBEsol, and then, with r²SCAN+rVV10, the best at each charge that the defect held. A relaxation stops, often at its first step in the second functional, once it is predicted to gain under 4 meV more in the first or 8 meV in the second, and that gain is counted. One that runs out of steps may have up to 50 meV left. The size correction (after Kumagai and Oba) uses a static permittivity of 5.4 to 10.0 by axis. Of three sites it is on the one that is lowest at a charge of −1, by 0.46 and 0.49 eV in PBEsol. Its other charges were started only there, and on another site its levels may differ.", "Only the nearest neighbours are listed, so longer bonds may be left out.", "The remaining notes are on the crystal's structure and ground state.", "The gap in r²SCAN+rVV10 is typically 20 to 30% too narrow, by our tests."], "caution": "Some of these results are doubtful; see the notes after them.", "values": {"stable_charges": null, "transition_levels": null, "formation_energy_with_fermi_level_at_valence_band_top_eV": null, "formation_energy_with_fermi_level_in_mid_gap_eV": null}, "structure": {"cell": {"a": 7.678, "b": 11.352, "c": 21.563}, "sites": [["Hf", "8a", 0, 0, 0], ["P", "16b", 0.1121, 0.0615, 0.1615], ["S", "16b", 0.0137, 0.2226, 0.9858], ["S", "16b", 0.0091, 0.2254, 0.1694], ["S", "16b", 0.012, 0.2726, 0.331]], "relaxed_in": "r²SCAN+rVV10", "starting_structure": "a calculated one from the Materials Project"}, "ground_state": {"method": "r²SCAN+rVV10", "program": "our DFT code", "energy_above_hull_meV_per_atom": 0, "magnetic_order": "none"}, "notes_on_the_results": {"notes": ["The band edges are HSE06's, by our DFT code, 3.2 eV apart. Aligned by the mean electrostatic potential, HSE06's valence-band top lies 0.36 eV below r²SCAN+rVV10's, and its conduction-band bottom 0.28 eV above r²SCAN+rVV10's, whose gap is 2.60 eV with the supercell's settings. These values leave out spin–orbit coupling, which hardly changes the ground state's gap. Unless it is said below, a deep level stays put while those edges move, so its depth changes by that edge's shift.", "The defect's levels aren't settled, since at a charge of +1 the whole cell rearranged. Started from the same rearrangement, the perfect supercell gains nothing that matters in PBEsol, so the rearrangement is the defect's own, and reaches too far for this cell.", "The study goes on without counting those runs of the defect, so none of the numbers below is settled. As the Fermi level rises through the gap, the defect's charge goes from +1 to −1. (+1/−1) isn't settled: at a charge of 0, the search for a trapped hole found only one that has at most a quarter of its orbital on any one atom, and whose depth this method can't give. Such a carrier can still be a small polaron that one atom shares with its neighbours. By r²SCAN or r²SCAN+rVV10, with the self-interaction taken out, most that we examined had over two thirds of their orbital on seven atoms. Whatever that state's energy, the charges +1 and −1 cross 0.73 eV above the valence-band top and 2.52 eV below the conduction-band bottom, so the acceptor level is at least that deep. The charge of +1 may not be stable at all, since the state at a charge of 0 may lie lower.", "At a charge of −1, it has 1 P at 1.57 Å, where S had 1 P at 2.03 Å, and lies 0.6 Å off the site. At a charge of +1, it has 1 P at 1.54 Å, where S had 1 P at 2.03 Å, and lies 1.0 Å off the site, and one P atom has moved 0.7 Å away from the defect's site.", "Formation energy, not settled: 1.32 eV with the Fermi level in mid-gap (1.49 eV at the valence-band top and −0.30 eV at the conduction-band bottom), under the conditions of growth that favour the defect most, with chemical potentials, counted from the elements at 0 K, of −1.03 eV for N and −0.40 eV for S, in equilibrium with N₂ gas at 1000 K and 1 bar, elemental P and solid HfS₂ from the Materials Project. Where the energy is below zero, the defect would form until it had moved the Fermi level.", "At a charge of +1 at least one starting structure didn't settle, or rearranged the whole cell, and is left out.", "These further numbers aren't settled. A state at a charge of 0 isn't counted, since a carrier might trap itself more deeply. Another state at a charge of +1 isn't counted, since the whole cell rearranged. If they are counted, then by r²SCAN+rVV10's own states, at +1, 0 and −1, the metastable (0/−1) lies 0.71 eV above the valence-band top, and (+1/−1) lies 1.13 eV above the valence-band top. At a charge of 0 the search for a trapped hole found one that is bound by 0.83 eV, but only 19% of it lies on its leading atom. The distortion that traps the hole costs 0.49 eV, so that its light would peak at 1.92 eV.", "Another form of this crystal is 4 meV per atom lower, so this one may be unstable to a distortion that this supercell can't hold."]}, "run_times": {"this_property": ["Our DFT code, r²SCAN single point, 2 runs (18 atoms): 12 s (24 k-points) and 31 s (96 k-points) on 4 vCPUs (AMD EPYC).", "Our DFT code, r²SCAN single point with band energies, 2 runs (18 atoms, 24 k-points): 13 s (bands at 31 k-points) and 16 s (bands at 54 k-points) on 16 vCPUs (AMD EPYC).", "Our DFT code, r²SCAN single point with band energies, 2 runs (18 atoms): 20 s (24 k-points, bands at 10 k-points) and 27 s (63 k-points, bands at 4 k-points) on 4 vCPUs (AMD EPYC).", "Our DFT code, HSE06 single point with band energies (18 atoms, 24 k-points, bands at 4 k-points): 3.0 min on 16 vCPUs (AMD EPYC).", "Our DFT code, r²SCAN DFPT Γ-point phonons, permittivity and Born charges with their ground state (18 atoms, 32 k-points, further k-points of its own for the field's response): 75 s on 16 vCPUs (AMD EPYC).", "pydefect, finite-size charge corrections, 24 runs: 2 to 5 s each on 4 vCPUs (AMD EPYC), summing to 87 s.", "Its runs, timed or not, include those on the perfect crystal, and any on an element, but not those behind its hull of competing phases."]}}